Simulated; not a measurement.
{"formula": "Nd2HfS5", "space_group": "Pnma", "property": "band gap", "method": {"name": "HSE06, without phonons or spin–orbit coupling, but for the values that name the coupling", "program": "our DFT code", "known_error": "In our tests on six semiconductors with 4f electrons in the core, HSE06's gap was narrower than the measured one, mostly an edge of absorption, by 0.35 eV on average and by up to 0.6."}, "notes": ["Real 4f levels can lie within the gap, and absorb light below it.", "The remaining notes are on the crystal's structure and ground state.", "Nd is calculated as trivalent, with its 4f electrons held in the core, so their moment and levels are left out. Its PAW file is pslibrary's, regenerated with an added f projector that was set by agreement with VASP.", "The ground state's values with spin–orbit coupling are our DFT code's without it, plus the changes that VASP finds in r²SCAN, since our DFT code can't add it with our PAW files that hold 4f electrons in the core."], "structure": {"cell": {"a": 11.616, "b": 7.995, "c": 7.384}, "sites": [["Nd", "8d", 0.1756, 0.001, 0.0371], ["Hf", "4c", 0.4929, 0.25, 0.0725], ["S", "4c", 0.2053, 0.25, 0.3244], ["S", "4c", 0.3161, 0.25, 0.8457], ["S", "4c", 0.4951, 0.25, 0.4417], ["S", "8d", 0.0839, 0.0345, 0.6658]], "relaxed_in": "r²SCAN", "starting_structure": "a calculated one from the Materials Project"}, "values": {"band_gap_eV": 1.81, "gap_type": "direct", "valence_top_at": "Γ", "conduction_bottom_at": "Γ", "least_direct_gap_eV": 1.81, "band_gap_with_spin_orbit_eV": 1.78, "least_direct_gap_with_spin_orbit_eV": 1.78}, "ground_state": {"method": "r²SCAN", "program": "our DFT code", "energy_above_hull_meV_per_atom": 0, "band_gap_eV": 1.35, "band_gap_with_spin_orbit_eV": 1.32, "magnetic_order_without_4f_moments": "none"}, "notes_on_the_results": {"notes": ["The gap with spin–orbit coupling is HSE06's, less the 0.03 eV that the coupling takes from the gap in VASP's r²SCAN on this structure. That is only an estimate. The least direct gap with it is estimated in the same way. The coupling can't be added in our DFT code, since our PAW files with 4f electrons in the core are only scalar-relativistic."]}, "run_times": {"this_property": ["Our DFT code, HSE06 single point with band energies (32 atoms, 24 k-points, bands at 1 k-point): 7.1 min on 32 vCPUs (AMD EPYC)."]}}